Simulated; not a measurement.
{"formula": "KPuVBr6", "space_group": "P-31c", "property": "magnetic ground state among collinear orders", "method": {"name": "r²SCAN+U+rVV10 (U = 1 eV on V)", "program": "dft", "known_error": "On oxides and halides with a U in our tests, it told rightly whether a magnet has a net moment or is an antiferromagnet in 158 of 184, missed measured ordered moments by 0.3 μB on average, and gave an order to 10 of 11 that really have none."}, "notes": ["The moments are spins alone, and a site's is that within a sphere whose radius is about 0.4 of its atom's shortest bond.", "The values with spin–orbit coupling rest on a further run, with no atom moved and the spins started along c. All the others leave it out. A small change in an actinide's spin doesn't show that the coupling matters little.", "A partly filled 5f shell has several states in r²SCAN, and a calculation can end in one that is up to 0.1 eV per atom above the lowest, with another gap and another ranking of the magnetic orders.", "The moments on plutonium are the spins alone, without the orbital moment, which opposes the spin and is usually as large or larger. The real moments on plutonium, and their order, may be quite different, or they may vanish. With five 5f electrons plutonium's real moment is about 1 μB at most, and with six it is zero, so a larger spin here doesn't mean a larger real moment.", "r²SCAN puts the filled 5f levels of plutonium too high and the empty ones too low, so the real gap may be much wider than r²SCAN's, as it was by 1.5 to 2 eV in our tests of three dioxides.", "With spin–orbit coupling a gap in r²SCAN+U+rVV10 is usually too narrow, so it needn't be nearer the real one than the gap without."], "caution": "Some of these results are doubtful; see the notes after them.", "structure": {"cell": {"a": 7.132, "c": 13.805}, "sites": [["K", "2b", 0, 0, 0], ["Pu", "2c", "1/3", "2/3", 0.25], ["V", "2d", "2/3", "1/3", 0.25], ["Br", "12i", 0.0234, 0.3761, 0.636]], "relaxed_in": "r²SCAN+U+rVV10 (U = 1 eV on V)", "starting_structure": "a calculated one from the Alexandria database"}, "values": {"magnetic_order": "ferromagnetic", "kind_of_order_is_decided_in_this_method": false, "net_moment_μB_per_formula_unit": 8.0, "magnetisation_T": 0.31, "site_moments_μB": {"Pu": 4.82, "V": 2.59}, "with_spin_orbit": {"sizes_of_spin_moments_μB": {"Pu": 4.65, "V": 2.59}, "net_spin_moment_μB_per_formula_unit": 7.86}, "without_it_on_the_same_k_points": {"sizes_of_spin_moments_μB": {"Pu": 4.82, "V": 2.59}, "net_spin_moment_μB_per_formula_unit": 8.0}, "list_of_orders_from_another_structure_or_filling": [{"order": "spins opposed in 1/3 of the Pu–V pairs at 4.07 Å and none at 7.06 Å", "energy_meV_per_magnetic_atom": -26}, {"order": "spins opposed in 1/3 of the Pu–V pairs at 4.07 Å and half at 7.06 Å", "energy_meV_per_magnetic_atom": -26}, {"order": "spins opposed in 1/3 of the Pu–V pairs at 4.07 Å and all at 7.06 Å", "energy_meV_per_magnetic_atom": -26}, {"order": "spins opposed in 2/3 of the Pu–V pairs at 4.07 Å and all at 7.06 Å", "energy_meV_per_magnetic_atom": -19.1}, {"order": "parallel spins", "energy_meV_per_magnetic_atom": 0}, {"order": "Pu opposed to V (spins opposed in all of the Pu–V pairs at 4.07 Å and all at 7.06 Å)", "energy_meV_per_magnetic_atom": 117}]}, "ground_state": {"method": "r²SCAN+U+rVV10", "program": "dft", "energy_above_hull_meV_per_atom": 50}, "notes_on_the_results": {"notes": ["By their coarse meshes of k-points, the list's energies can be several meV off.", "The magnetic order is undecided, since the lowest states are too close to rank with confidence. One of them has opposed spins and no net moment, and the values are for another.", "This is the lowest state found from 13 collinear starts. The list's distances and energies, per Pu or V atom, are from rougher runs with fewer k-points, on the structure to which parallel spins first relaxed. With the two compared states relaxed and with the full k-points, the best other state (spins opposed in none of the pairs at 4.07 Å and all at 7.06 Å) lies 0.1 meV per Pu or V atom higher. The list leaves out further states, from −19.1 up. In the list, the state at +117 is a metal.", "Parallel spins gain 39 meV per Pu or V atom by a distortion that changes the crystal's symmetry, to which an opposed order led, and the comparison allows for that. Much of that gain may come from another filling of the f orbitals, and not from the atoms' moves.", "A distortion to a lower symmetry shifts atoms by up to 0.02 Å, which is averaged out in the structure that is given. Before that averaging, Pu has 6 Br (2 at 2.86, 2 at 2.87 and 2 at 2.89 Å).", "The list is from before parallel spins gained 39 meV per Pu or V atom, so its differences hold much of that gain, and aren't couplings of the spins."]}}